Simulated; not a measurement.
{"formula": "Y3PdTe2", "space_group": "C2/m", "property": "Bader charges", "method": {"name": "r²SCAN+rVV10, with Bader's analysis of the density", "program": "our DFT code", "known_error": "In our tests on over 100 crystals, our DFT code's and VASP's mean charges of an element differed by 0.01 e in the median, and by about 0.3 e at most, in perchlorates, where our DFT code's match a calculation with all the electrons."}, "notes": ["Sites are numbered by element in the order of the structure's list, and are given only where an element's atoms differ by 0.05 e or more.", "A Bader charge is not an oxidation state: in a salt it's usually smaller, and in an alloy it also counts how the atoms share the space.", "Our own script averages the atoms' charges, and gives any maximum of the density on a bond between two like atoms of a non-metal or metalloid to those atoms.", "Electrons between the atoms, as in an electride, count as an atom's unless the density has a maximum there.", "The values leave out spin–orbit coupling."], "structure": {"cell": {"a": 7.264, "b": 12.643, "c": 7.643, "beta": 108.78}, "sites": [["Y", "4i", 0.2852, 0, 0.7799], ["Y", "8j", 0.2448, 0.3217, 0.7732], ["Pd", "4g", 0, 0.3302, 0], ["Te", "2a", 0, 0, 0], ["Te", "2d", 0, 0.5, 0.5], ["Te", "4h", 0, 0.1569, 0.5]], "relaxed_in": "r²SCAN+rVV10", "starting_structure": "a calculated one from the Alexandria database"}, "values": {"mean_charges_e": {"Y": 1.7, "Pd": -2.19, "Te": -1.45}, "charges_of_unlike_sites_e": {"Te1": -1.49, "Te2": -1.45, "Te3": -1.44}, "mean_basin_volumes_Å3": {"Y": 16.8, "Pd": 35.2, "Te": 40.2}}, "ground_state": {"method": "r²SCAN+rVV10", "program": "our DFT code", "energy_above_hull_meV_per_atom": 44, "magnetic_order": "none"}, "run_times": {"this_property": ["Our DFT code, r²SCAN+rVV10 single point with Bader charges (12 atoms, 294 k-points): 23 s on 16 vCPUs (AMD EPYC)."]}}